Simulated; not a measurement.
{"formula": "KU2O6", "space_group": "F-43m", "property": "relaxed structure and formation energy", "method": {"name": "r²SCAN+U (U = 1 eV on uranium)", "program": "dft", "known_error": "On oxides and halides of Ce and uranium in our tests, it missed measured formation enthalpies by 0.04 eV per atom on average."}, "notes": ["A learned potential took the relaxation's first steps, and DFT finished it. No distortion of lower symmetry was looked for, except any that an order of spins or orbitals brings, so the crystal may be unstable against one.", "The values with spin–orbit coupling rest on a further run, with no atom moved and the spins started along c. All the others leave it out.", "The hull is built from a list of measured and predicted phases of these elements, in the same method. Most of those were relaxed by a learned potential and then loosely by DFT, which in a few left the potential's cell as it was.", "The energies of the metals with a U, and of O₂, F₂ and Cl₂, each have a shift that is fitted to measured formation enthalpies.", "A label such as U1 counts that element's sites, in the structure's order.", "The formation energy is relative to bcc K, uranium's fitted energy and O₂'s fitted energy.", "The moments on uranium are the spins alone, without the orbital moment, which opposes the spin and is usually as large or larger. The real moments on uranium, and their order, may be quite different, or they may vanish.", "Uranium has no stable isotope, so this crystal is radioactive.", "The formation energy isn't corrected for spin–orbit coupling.", "In our tests on UO₂, CeO₂ and CeF₃, the gap in r²SCAN+U was about 1 to 3 eV too narrow (against the measured gaps in Chen and Kaltsoyannis, J. Phys. Chem. C 126, 11426, 2022; Lukens et al., Chemical Science, 2023; and Itoh et al., Journal of Luminescence, 2009).", "With spin–orbit coupling a gap in r²SCAN+U is usually too narrow, so it needn't be nearer the real one than the gap without.", "r²SCAN+U can choose the wrong magnetic order, or give one to a crystal that really has none.", "With a U, an order of the f orbitals can distort a crystal far more than it really does."], "caution": "Some of these results are doubtful; see the notes after them.", "values": {"formation_energy_eV_per_atom": -3.159, "energy_above_hull_meV_per_atom": 45, "band_gap_eV": 1.52, "gap_is_direct": false, "least_direct_gap_eV": 1.59, "density_g_per_cm3": 6.71, "volume_Å3_per_atom": 16.81, "magnetic_order": "ferromagnetic", "kind_of_order_is_decided_in_this_method": false, "net_moment_μB_per_formula_unit": 1.0, "band_gap_with_spin_orbit_eV": 1.22, "dimensions_of_bonding": 3, "is_polar": false, "nearest_neighbours_Å": {"U–O": 2.08, "K–O": 2.99}, "neighbours": {"K": "12 O at 2.99 Å [KO₁₂ cuboctahedron]", "U1": "6 O at 2.08 Å [UO₆ octahedron]", "U2": "6 O at 2.15 Å [UO₆ octahedron]", "O": "2 U at 2.08 and 2.15 Å (180° apart) and 2 K at 2.99 Å"}, "shortest_distances_of_other_pairs_Å": {"K–U": 3.66}, "lowest_mixture_of_other_formulas": [{"formula": "K2U2O7", "space_group": "P2_1", "share_of_atoms": 0.496, "formation_energy_eV_per_atom": -3.027, "structure_is_from": "the Materials Project"}, {"formula": "U13O34", "space_group": "Amm2", "share_of_atoms": 0.326, "formation_energy_eV_per_atom": -3.41, "structure_is_from": "the Materials Project"}, {"formula": "K2U4O11", "space_group": "R-3c", "share_of_atoms": 0.177, "formation_energy_eV_per_atom": -3.32, "structure_is_by_analogy": true}], "energy_above_that_mixture_meV_per_atom": 45}, "structure": {"cell": {"a": 8.459}, "sites": [["K", "4a", 0, 0, 0], ["U", "4c", 0.25, 0.25, 0.25], ["U", "4d", 0.75, 0.75, 0.75], ["O", "24g", 0.0041, 0.25, 0.25]], "relaxed_in": "r²SCAN+U (U = 1 eV on uranium)", "before_relaxation": {"source": "a calculated one, made by putting other elements into a structure from the Materials Project or the Crystallography Open Database and relaxing it with the learned potential PET-OMat", "space_group": "Fm-3m", "cell": {"a": 8.488}, "sites": [["K", "4a", 0, 0, 0], ["U", "8c", 0.25, 0.25, 0.25], ["O", "24d", 0, 0.25, 0.25]]}}, "notes_on_the_results": {"notes": ["Another state ties with parallel spins, which are shown by convention.", "The lowest orders that were compared lie within 1 meV per magnetic atom of each other, so in this method the crystal would order only below about 10 K, if at all, unless other pairs of spins couple more strongly.", "The crystal's structure is within 0.1 Å of space group Fm-3m.", "The crystal's relaxation began in space group Fm-3m with 9 atoms in the primitive cell, and didn't keep that symmetry.", "Through its 6 O, each U shares corners with 6 U (U–O–U 180°). That count leaves out K.", "Another structure of this formula, one built by analogy with a form of CsU₂O₆, in space group Imma, lies 33 meV per atom above the crystal.", "The magnetic order is undecided, since the lowest states are too close to rank with confidence.", "Occupations of the f shells' natural orbitals, out of 1 for each spin, with U = 1 eV on uranium: U1, majority 0.28 × 3, 0.14 × 3, 0.00 and minority 0.27 × 3, 0.14 × 3, 0.00; U2, majority 1.00, 0.22 × 3, 0.08 × 3 and minority 0.17 × 3, 0.08 × 3, 0.00. These 5f orbitals are found without spin–orbit coupling, which would mix them, so the real states are combinations of them.", "The electrons with a U may settle in several states, and this is the lowest that a search found in this cell. The orbitals with a U have less symmetry than the starting structure, and the atoms were free to follow.", "The band gap runs from the top of the valence bands at W in the majority spin to the bottom of the conduction bands at Γ in the other. The least direct gap within one spin lies at L."]}, "run_times": {"relaxation_and_ground_state": ["r²SCAN+U single point, 11 runs: from 15 s (9 atoms, 4×4×4 k-mesh, spin-polarised, light settings) to 59 s (9 atoms, 432 k-points, spin-polarised) on 4 vCPUs (Intel Xeon), summing to 6.4 min.", "r²SCAN+U single point (18 atoms, 216 k-points, spin-polarised): 66 s on 16 vCPUs (Intel Xeon).", "r²SCAN+U search for the lowest filling of the orbitals, 3 runs (9 atoms, 16 k-points, spin-polarised, light settings): 10 to 80 s each on 4 vCPUs (Intel Xeon), summing to 2.5 min.", "r²SCAN+U relaxation, 2 runs (9 atoms, spin-polarised): 35 s (4×4×4 k-mesh, 2 steps) and 77 s (5×5×5 k-mesh, 5 steps) on 4 vCPUs (Intel Xeon).", "r²SCAN+U single point with band energies, 3 runs (9 atoms, spin-polarised): from 29 s (4×4×4 k-mesh, bands at 11 k-points) to 62 s (432 k-points, bands at 33 k-points) on 4 vCPUs (Intel Xeon), summing to 2.5 min.", "r²SCAN+U+SOC single point with band energies (9 atoms, 4×4×4 k-mesh, bands at 11 k-points): 2.2 min on 4 vCPUs (Intel Xeon).", "r²SCAN+U+SOC single point with band energies (9 atoms, 4×4×4 k-mesh, with a search for the band edges over many further k-points): 87 s on 16 vCPUs (Intel Xeon).", "Together these used 1.7 vCPU-hours."]}}